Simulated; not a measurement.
{"formula": "NiCO3", "space_group": "R-3c", "property": "magnetic ground state among collinear orders", "method": {"name": "r²SCAN+U (U = 2.4 eV on Ni)", "program": "dft", "known_error": "On oxides and halides with a U in our tests, it told rightly whether a magnet has a net moment or is an antiferromagnet in 158 of 184, missed measured ordered moments by 0.3 μB on average, and gave an order to 10 of 11 that really have none."}, "notes": ["The moments are spins alone, and a site's is that within a sphere whose radius is about 0.4 of its atom's shortest bond.", "In our tests on oxides of divalent Mn or Ni, the gap in r²SCAN with a U was mostly too narrow, by up to 1.8 eV."], "caution": "Some of these results are doubtful; see the notes after them.", "structure": {"cell": {"a": 4.608, "c": 14.694}, "sites": [["Ni", "6b", 0, 0, 0], ["C", "6a", 0, 0, 0.25], ["O", "18e", 0.2787, 0, 0.25]], "relaxed_in": "r²SCAN+U (U = 2.4 eV on Ni)", "starting_structure": "a measured one from the Crystallography Open Database"}, "values": {"magnetic_order": "antiferromagnetic", "kind_of_order_is_decided_in_this_method": true, "net_moment_μB_per_formula_unit": 0.0, "site_moments_μB": {"Ni": [1.72, -1.72]}, "list_of_orders": [{"order": "the ground state's order (spins opposed in all of the Ni–Ni pairs at 3.62 Å and none at 4.61 Å)", "energy_meV_per_magnetic_atom": -4.4}, {"order": "spins opposed in 2/3 of the Ni–Ni pairs at 3.62 Å and 2/3 at 4.61 Å", "energy_meV_per_magnetic_atom": -2.6}, {"order": "spins opposed in half of the Ni–Ni pairs at 3.62 Å and none at 4.61 Å", "energy_meV_per_magnetic_atom": -2.1}, {"order": "spins opposed in half of the Ni–Ni pairs at 3.62 Å and 2/3 at 4.61 Å", "energy_meV_per_magnetic_atom": -1.0}, {"order": "parallel spins", "energy_meV_per_magnetic_atom": 0}]}, "measured": ["The measured magnetic order is antiferromagnetic, with ferromagnetic sheets alternating along c, slightly canted, at 4.5 K, by neutron diffraction, on a powder (Plumier et al., Physical Review B, 1983).", "The measured ordered moment of its Ni atoms is 1.9 μB, at 4.5 K, by neutron diffraction, on a powder (Plumier et al., Physical Review B, 1983).", "A real order can be non-collinear, or repeat over a longer distance than any of the few arrangements that are calculated.", "An ordered moment that is measured by neutrons includes the orbital part, and in an antiferromagnet is lowered by zero-point fluctuations of the spins, while a calculated one is the spin within a sphere."], "ground_state": {"method": "r²SCAN+U", "program": "dft", "energy_above_hull_meV_per_atom": 0}, "notes_on_the_results": {"notes": ["By their coarse meshes of k-points, the list's energies can be several meV off.", "Spins are opposed in all of the Ni–Ni pairs at 3.62 Å and in none at 4.61 Å. The spins form alternating (001) layers, 2.4 Å apart.", "This is the lowest state found from seven collinear starts. The list's distances and energies, per Ni, are from rougher runs with fewer k-points, on the structure relaxed from parallel spins. With the full k-points, and relaxed only where that promised a gain, this state lies 4.4 meV per Ni below parallel spins. In rougher runs, whose k-points may differ, another magnetic order has nearly the lowest one's energy, and a gap in r²SCAN+U that is about 0.4 eV narrower. The list leaves out further states, from +0.8 up."]}}